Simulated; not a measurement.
{"formula": "Y4Rh7Ge6", "space_group": "Im-3m", "property": "electron–phonon coupling and superconductivity", "method": {"name": "An attempt at harmonic phonons and their coupling to the electrons by linear response in r²SCAN, without spin–orbit coupling, and then at the isotropic Eliashberg equations, with an assumed μ* of 0.13, the conventional value (arXiv:cond-mat/9604124), which we take at the phonons' root mean square energy", "program": "dft"}, "notes": ["The DFT code relaxed the crystal again in r²SCAN, where its volume is the same. Linear response gave its harmonic phonons and their coupling to the electrons, on a mesh that stands for a supercell 14 Å wide. The electrons' smearing of 0.4 eV, with which the phonons were calculated, can hide a weak charge-density wave. For the sums over the Fermi surface, the phonons and their coupling were interpolated onto a much denser mesh."], "caution": "Some of these results are doubtful; see the notes after them.", "structure": {"cell": {"a": 8.357}, "sites": [["Y", "8c", 0.25, 0.25, 0.25], ["Rh", "2a", 0, 0, 0], ["Rh", "12d", 0.25, 0, 0.5], ["Ge", "12e", 0.3233, 0, 0]], "relaxed_in": "r²SCAN", "starting_structure": "a calculated one from the Open Quantum Materials Database"}, "values": {"electron_phonon_coupling_lambda": null, "superconducting_temperature_K": null}, "ground_state": {"method": "r²SCAN", "program": "dft", "energy_above_hull_meV_per_atom": 0, "magnetic_order": "none"}, "notes_on_the_results": {"notes": ["No value is given. Its Fermi surface has features that are too fine for the mesh. There were 3 runs, in which the phonons' mesh, the k-points and the Fermi surface's mesh stood for supercells of the following widths. At 14, 29 and 87 Å, the Fermi surface wasn't well resolved, and λ was 0.47. At 14, 29 and 116 Å, the same happened. At 14, 29 and 159 Å, the same happened. No larger mesh was tried, by our limits on a calculation's memory and time.", "The run's numbers follow all the same. They may be far off.", "Coupling: λ = 0.47, with 0.57 states per eV per atom at r²SCAN's Fermi level. The density of states is averaged over much less than 0.1 eV, and a mean over that range differs from it. The phonons that couple have a logarithmic mean of 16.2 meV and a root mean square of 18.3 meV, so λ⟨ω²⟩ = 158 meV². That product goes inversely as the mass of the atoms that move, so it weighs light atoms most, and compares the strength of scattering only between crystals of like masses. The highest phonon is 31.8 meV.", "Phonons under 16.9 meV give half of λ. By wavevector, the 45% of the zone that couples most strongly gives half. The three lowest of the 51 branches give 7%. By the atoms that move, Y gives 0.12, Rh gives 0.20 and Ge gives 0.14.", "Transition: the isotropic Eliashberg equations give 0.89 K with an assumed repulsion of μ* = 0.13 at the phonons' root mean square energy, 1.6 K with 0.10 and 0.41 K with 0.16. McMillan's formula gives 1.0 K, and Allen and Dynes's 1.0 K.", "The anisotropic equations, which let the gap vary over the Fermi surface as it can in a clean crystal, and follow the density of states away from the Fermi level, give 1.2 K. At a quarter of that temperature, the middle 90% of the states at the Fermi level have gaps of 0.12 to 0.22 meV, a spread of 59% of their mean.", "The coupling makes the electrons 1 + λ = 1.47 times as heavy, and with that their heat capacity over the temperature is γ = 33.87 mJ/(mol K²) per formula unit. The bands alone give a plasma energy of E = 2.9 eV and a Fermi speed of v = 0.31 × 10⁶ m/s, in the mean over directions. Without defects, the London penetration depth is then ħc√(1 + λ)/E = 83 nm. Mitrović's fit gives a superconducting gap of Δ = 0.136 meV for the isotropic transition, and so a coherence length of ħv/(πΔ(1 + λ)) = 321 nm.", "With an eighth of the points on the mesh for the Fermi surface, λ comes out within 1%, and the transition within 0.1 K. The density of states on the mesh for the Fermi surface is 11% above the converged one, so λ is probably about as much too high. The figure that is given for the states at the Fermi level is the converged one, and not the mesh's. These numbers are from the run at 14, 29 and 159 Å.", "The Fermi level lies on a narrow peak, where the density of states is 32% above its mean over about 0.2 eV either way. The smeared phonons don't feel that peak, and scattering would wash it out, so λ may be too high."], "on_the_method": {"known_error": "In our tests on 39 superconductors it gave 0.3 to 5.5 times the measured transition temperature, and typically 1.3 times, on 20 its λ was typically 1.5 times the value inferred from experiment, and a few metals that hardly superconduct, or don't, got transitions of up to 12 K. Those runs had passed the checks that this one failed."}}, "run_times": {"this_property": ["r²SCAN single point, 2 runs (17 atoms): 11 s (32 k-points) and 31 s (7×7×7 k-mesh) on 4 vCPUs (Intel Xeon).", "r²SCAN relaxation (17 atoms, 5×5×5 k-mesh, 2 steps): 6 s on 16 vCPUs (Intel Xeon).", "r²SCAN DFPT electron–phonon coupling with its ground state, Boltzmann resistivity and Eliashberg equations, 3 runs (17 atoms, 4×4×4 k-mesh, 2×2×2 q-mesh): from 15 min (16×16×16 fine k- and q-mesh) to 18 min (12×12×12 fine k- and q-mesh) on 60 vCPUs (Intel Xeon), summing to 49 min.", "Together these used 49 vCPU-hours."]}}